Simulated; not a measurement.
{"formula": "La3PtSi3", "space_group": "Imm2", "property": "relaxed structure and formation energy", "method": {"name": "r²SCAN", "program": "dft", "known_error": "On alloys and other crystals with few anions or none in our tests, it missed measured formation enthalpies by 0.05 eV per atom and volumes by 1.5% on average. Its competing phases and elements may have used any of our builds. Put on one zero, their energies agreed within 0.13 meV per atom in nine of ten, but about one magnetic run in fifty ended in another state."}, "notes": ["A learned potential took the relaxation's first steps, and DFT finished it. No distortion of lower symmetry was looked for, except any that an order of spins or orbitals brings, so the crystal may be unstable against one.", "The values with spin–orbit coupling rest on a further run, with no atom moved and the spins started along c. All the others leave it out.", "The hull is built from a list of measured and predicted phases of these elements, in the same method. Most of those were relaxed by a learned potential and then loosely by DFT, which in a few left the potential's cell as it was.", "In our tests the cohesive energies of 22 transition metals missed by 0.4 eV per atom on average, and a compound carries its elements' errors in proportion.", "The states at the Fermi level are averaged over about 0.1 eV.", "A label such as La1 counts that element's sites, in the structure's order.", "The formation energy is relative to double hcp La, fcc Pt and diamond Si.", "Our list of phases has no other structure of this formula, so none was compared."], "caution": "Some of these results are doubtful; see the notes after them.", "structure": {"cell": {"a": 4.153, "b": 4.423, "c": 18.684}, "sites": [["La", "2a", 0, 0, 0], ["La", "2a", 0, 0, 0.3671], ["La", "2b", 0, 0.5, 0.6833], ["Pt", "2b", 0, 0.5, 0.2487], ["Si", "2a", 0, 0, 0.5459], ["Si", "2a", 0, 0, 0.8207], ["Si", "2b", 0, 0.5, 0.1213]], "relaxed_in": "r²SCAN", "before_relaxation": {"source": "a calculated one from the Alexandria database", "space_group": "Imm2", "cell": {"a": 4.146, "b": 4.402, "c": 18.677}, "sites": [["La", "2a", 0, 0, 0], ["La", "2a", 0, 0, 0.368], ["La", "2b", 0, 0.5, 0.6835], ["Pt", "2b", 0, 0.5, 0.2496], ["Si", "2a", 0, 0, 0.546], ["Si", "2a", 0, 0, 0.823], ["Si", "2b", 0, 0.5, 0.1213]]}}, "values": {"formation_energy_eV_per_atom": -0.968, "energy_above_hull_meV_per_atom": 37, "cohesive_energy_eV_per_atom": 5.47, "band_gap_eV": 0.0, "states_at_fermi_level_per_eV_per_atom": 0.58, "unenhanced_sommerfeld_coefficient_mJ_per_K2_per_mol_of_atoms": 1.37, "density_g_per_cm3": 6.74, "volume_Å3_per_atom": 24.51, "magnetic_order": "ferromagnetic", "kind_of_order_is_decided_in_this_method": false, "net_moment_μB_per_formula_unit": 0.62, "formation_energy_with_spin_orbit_eV_per_atom": -0.967, "band_gap_with_spin_orbit_eV": 0.0, "states_at_fermi_level_with_spin_orbit_per_eV_per_atom": 0.58, "dimensions_of_bonding": 3, "is_polar": true, "nearest_neighbours_Å": {"Pt–Si": 2.38, "Si–Si": 2.51, "La–Pt": 3.13, "La–Si": 3.15}, "neighbours": {"La1": "7 Si (4 at 3.15, 2 at 3.17 and 1 at 3.35 Å) and 6 La (4 at 3.92 and 2 at 4.01 Å)", "La2": "2 Pt at 3.13 Å, 5 Si (4 at 3.15 and 1 at 3.34 Å) and 6 La (4 at 3.92 and 2 at 4.01 Å)", "La3": "8 Si (4 at 3.25 and 4 at 3.39 Å), 4 Pt at 3.27 Å and 4 La at 4.01 Å", "Pt": "3 Si (1 at 2.38 and 2 at 2.47 Å) and 6 La (2 at 3.13 and 4 at 3.27 Å)", "Si1": "2 Si at 2.51 Å (112° apart) and 7 La (4 at 3.15, 1 at 3.34 and 2 at 3.39 Å)", "Si2": "2 Pt at 2.47 Å (114° apart) and 7 La (4 at 3.15, 1 at 3.35 and 2 at 3.39 Å)", "Si3": "1 Pt at 2.38 Å, 2 Si at 2.51 Å and 6 La (2 at 3.17 and 4 at 3.25 Å)"}, "lowest_mixture_of_other_formulas": [{"formula": "La2PtSi3", "space_group": "P6/mmm", "share_of_atoms": 0.571, "formation_energy_eV_per_atom": -1.102, "structure_is_from": "our own calculations"}, {"formula": "La4Si3", "space_group": "I-43d", "share_of_atoms": 0.333, "formation_energy_eV_per_atom": -0.762, "structure_is_by_analogy": true}, {"formula": "LaPt", "space_group": "Cmcm", "share_of_atoms": 0.095, "formation_energy_eV_per_atom": -1.273, "structure_is_from": "the Materials Project"}], "energy_above_that_mixture_meV_per_atom": 37}, "notes_on_the_results": {"notes": ["The relaxed crystal is itself among the listed phases, one from Alexandria.", "The magnetic order is undecided, since a rougher run with opposed spins, which are slight within the atomic spheres, ended near or below parallel spins and wasn't followed up. DFT often gives a metal weak moments that the real one lacks, so this one's may not be real."]}, "run_times": {"relaxation_and_ground_state": ["The learned potential PET-MAD, first guess at the structure, which DFT may not use (7 atoms): 10 s on 4 vCPUs (AMD EPYC).", "r²SCAN single point, 9 runs: from 13 s (7 atoms, 200 k-points, light settings) to 54 s (14 atoms, 96 k-points, spin-polarised, light settings) on 4 vCPUs (AMD EPYC), summing to 4.2 min.", "r²SCAN single point, 4 runs (spin-polarised): from 22 s (7 atoms, 512 k-points) to 40 s (14 atoms, 100 k-points, light settings) on 16 vCPUs (AMD EPYC), summing to 2.1 min.", "r²SCAN relaxation, 2 runs (7 atoms, 243 k-points): 12 s (4 steps) and 29 s (spin-polarised, 5 steps) on 16 vCPUs (AMD EPYC).", "r²SCAN single point with band energies (7 atoms, 512 k-points, bands at 239 k-points, spin-polarised): 39 s on 16 vCPUs (AMD EPYC).", "r²SCAN single point with density of states (7 atoms, 147 k-points, 1,176-point k-mesh for the density of states, spin-polarised): 18 s on 16 vCPUs (AMD EPYC).", "r²SCAN+SOC single point with density of states (7 atoms, 147 k-points, 1,176-point k-mesh for the density of states): 51 s on 16 vCPUs (AMD EPYC).", "Together these used 90 vCPU-minutes."]}}